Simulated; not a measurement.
{"formula": "Ba2YInO5", "space_group": "Cmc2_1", "property": "Seebeck coefficient against doping and temperature", "of": {"carriers": "electrons"}, "method": {"name": "Boltzmann equation at a constant relaxation time, on HSE06's bands with spin–orbit coupling, as our own script fitted them to its levels and r²SCAN's", "program": "The DFT code and BoltzTraP2 26.3.1", "known_error": "In our only tests with gaps over 1 eV in r²SCAN, on three oxides and TiCoSb, whose gaps reach 2.2 eV, it fell short of all 14 measured coefficients, typically by a third. Our checks add no k-points between the lines that a note describes, so a value can occasionally be off by several times what they show, above all where many bands cross near an edge, as in a supercell."}, "notes": ["Each mass is that of one parabolic band with as many electrons and the same conductivity or Seebeck coefficient.", "The values without an axis are for grains of all orientations side by side.", "While one sign of carrier conducts, the coefficient depends on how the relaxation time changes with energy, and not on its length. The second set of values has scattering in proportion to the density of states, which in doped crystals missed measurements by more, nearly always falling short, and sometimes had the wrong sign.", "The highest power factor is sought among the dopings of 10¹⁷ to 10²¹ per cm³ that give the coefficient the carriers' own sign, and leave the Fermi level within 0.5 eV of the gap.", "Doping only moves the Fermi level in the static crystal's bands, which is crude at 10²¹ per cm³. Phonon drag and polarons are left out, and whether the crystal can be so doped or so heated isn't calculated.", "The remaining notes are on the crystal's structure and ground state.", "The gap in r²SCAN is typically 20 to 30% too narrow, by our tests."], "caution": "Some of these results are doubtful; see the notes after them.", "structure": {"cell": {"a": 3.579, "b": 14.394, "c": 11.633}, "sites": [["Ba", "4a", 0, 0.1033, 0], ["Ba", "4a", 0, 0.1434, 0.3968], ["Y", "4a", 0, 0.2171, 0.6766], ["In", "4a", 0, 0.4766, 0.2319], ["O", "4a", 0, 0.055, 0.6467], ["O", "4a", 0, 0.2782, 0.0497], ["O", "4a", 0, 0.3186, 0.2963], ["O", "4a", 0, 0.3722, 0.6927], ["O", "4a", 0, 0.4912, 0.9044]], "relaxed_in": "r²SCAN", "starting_structure": "a calculated one from the Alexandria database"}, "values": {"net_doping_per_cm3": [1e+18, 1e+19, 1e+20, 1e+21], "seebeck_coefficient_microvolt_per_K": {"300 K": [-376, -188, -57, null], "600 K": [-467, -272, -106, null], "900 K": [-521, -325, -146, null]}, "seebeck_coefficient_with_scattering_by_density_of_states_microvolt_per_K": {"300 K": [-330, -147, -33, null], "600 K": [-417, -224, -67, null], "900 K": [-467, -272, -98, null]}, "seebeck_coefficient_by_axis_microvolt_per_K": {"a": {"300 K": [-377, -189, -58, null], "600 K": [-468, -274, -109, null], "900 K": [-525, -329, -151, null]}, "b": {"300 K": [-375, -187, -55, null], "600 K": [-464, -270, -103, null], "900 K": [-516, -320, -139, null]}, "c": {"300 K": [-376, -188, -57, null], "600 K": [-468, -273, -108, null], "900 K": [-523, -327, -149, null]}}, "conductivity_over_relaxation_time_1e18_per_ohm_m_s": {"300 K": [0.068, 0.68, 6.2, null], "600 K": [0.065, 0.65, 6.0, null], "900 K": [0.062, 0.62, 5.8, null]}, "conductivity_over_relaxation_time_by_axis_1e18_per_ohm_m_s": {"a": {"300 K": [0.07, 0.69, 6.4, null], "600 K": [0.067, 0.67, 6.3, null], "900 K": [0.064, 0.64, 6.1, null]}, "b": {"300 K": [0.073, 0.72, 6.4, null], "600 K": [0.069, 0.68, 6.2, null], "900 K": [0.064, 0.64, 5.9, null]}, "c": {"300 K": [0.063, 0.62, 5.8, null], "600 K": [0.06, 0.6, 5.6, null], "900 K": [0.058, 0.57, 5.4, null]}}, "fermi_level_above_the_conduction_band_bottom_eV": {"300 K": [-0.05, 0.03, 0.18, null], "600 K": [-0.15, -0.02, 0.17, null], "900 K": [-0.28, -0.09, 0.15, null]}, "conductivity_mass_in_electron_masses": {"300 K": [0.41, 0.42, 0.45, null], "600 K": [0.43, 0.43, 0.47, null], "900 K": [0.45, 0.46, 0.48, null]}, "seebeck_mass_in_electron_masses": {"300 K": [0.4, 0.4, 0.41, null], "600 K": [0.41, 0.41, 0.42, null], "900 K": [0.41, 0.41, 0.42, null]}, "highest_power_factor_over_relaxation_time_1e10_W_per_m_K2_s": {"300 K": 2.6, "600 K": 7.1, "900 K": 12}, "doping_at_that_power_factor_per_cm3": {"300 K": 2e+19, "600 K": 6e+19, "900 K": 1e+20}, "seebeck_coefficient_at_that_power_factor_microvolt_per_K": {"300 K": -132, "600 K": -137, "900 K": -139}, "gap_of_these_bands_eV": 4.03}, "ground_state": {"method": "r²SCAN", "program": "dft", "energy_above_hull_meV_per_atom": 41, "magnetic_order": "none"}, "notes_on_the_results": {"notes": ["The bands are r²SCAN's, corrected by a fit to HSE06's own levels at 39 k-points. Near the edges the fit misses a point that is left out of it by about 3 meV, on average.", "The bands have a gap of 4.03 eV, against a gap of 3.08 eV in r²SCAN with spin–orbit coupling.", "Within 0.3 eV of their bottom, the conduction bands have minima at Γ (one valley).", "The sums count the calculated bands' states within 1.2 eV of the band edges, with BoltzTraP2's limit on the Fermi function's argument (fd._FD_XMAX) set to 60. For the second set, our script finds the mean squared velocity at each energy in bins of 0.005 meV, on up to eight randomly shifted k-meshes.", "BoltzTraP2 interpolated the bands from 504 k-points that symmetry leaves distinct, and misses further points near the edges by about 1 meV. The crystal's lattice planes lie up to 11.6 Å apart, so each k-point near a band edge was put on a line of 16 across the zone, at right angles to those planes. As a check, the sums were repeated with lines of half as many, and with a Fourier series that is smoother from one line to the next, each time with other random shifts. That changes the given tables of Seebeck coefficients and conductivities by 1% or less, with a coefficient's size taken as at least 86 μV/K and at most 500.", "A null Seebeck coefficient at one doping is where the Fermi level would lie over 0.5 eV beyond the gap, which wasn't calculated."]}, "run_times": {"this_property": ["r²SCAN+SOC single point with band energies, 4 runs (18 atoms, 40 k-points): from 33 s (bands at 27 k-points) to 99 s (bands at 48 k-points) on 16 vCPUs (Intel Xeon), summing to 4.7 min.", "Gaussian-process model of a hybrid's correction to the bands, 3 runs: 1 to 2 s each on 4 vCPUs (AMD EPYC), summing to 4 s.", "HSE06+SOC single point with band energies, 3 runs (18 atoms, 20 k-points, light settings): from 2.5 min (bands at 12 k-points) to 3.4 min (bands at 9 k-points) on 32 vCPUs (Intel Xeon), summing to 8.8 min.", "r²SCAN+SOC single point with band energies, 4 runs (18 atoms, 40 k-points): from 1.9 min (bands at 102 k-points) to 3.5 min (bands at 101 k-points) on 16 vCPUs (Intel Xeon), summing to 10 min.", "BoltzTraP2, band interpolation and Boltzmann transport, 3 runs (18 atoms, 42 bands): from 49 s (504 irreducible k-points) to 64 s (272 irreducible k-points) on 4 vCPUs, summing to 2.8 min.", "BoltzTraP2, band interpolation and search for valleys (18 atoms, 42 bands, 104 irreducible k-points): 6 s on 4 vCPUs (Intel Xeon).", "Together these used 8.9 vCPU-hours."]}}